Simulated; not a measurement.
{"formula": "ZnMoO4", "space_group": "P2/c", "property": "dielectric response", "method": {"name": "r²SCAN perturbation theory, at 0 K", "program": "dft", "known_error": "In our tests against measurements, in r²SCAN, electronic permittivities over 5, in transition metals' compounds, were typically 16% too high (12 crystals), and static ones under 20 in those compounds were 13% off (10, mostly measured at room temperature)."}, "notes": ["The indices and the reflectance, at normal incidence, hold well below the gap and above the vibrations, and the polarisability is by Clausius and Mossotti's relation. A single permittivity is a mean over directions, and the single index and the reflectance follow from the mean electronic permittivity. The principal indices are listed lowest first, and the birefringence is their spread.", "Tensors have x along a and y in the plane of a and b, and a Born tensor is that of the atom at its site's listed position, with a row for each direction of the field. An element's sites are numbered in the structure's order.", "The listed frequencies are harmonic, at Γ and transverse, with each degenerate set given once. Stability away from Γ wasn't calculated.", "The remaining notes are on the crystal's structure and ground state.", "The gap in r²SCAN is typically 20 to 30% too narrow, by our tests."], "values": {"static_permittivity": 19.8, "electronic_permittivity": 5.46, "ionic_permittivity": 14.3, "refractive_index": 2.34, "principal_refractive_indices": [2.234, 2.301, 2.47], "birefringence": 0.237, "reflectance_below_the_gap": 0.161, "electronic_polarisability_Å3_per_formula_unit": 9.33, "static_permittivity_tensor": [[20.1, 0, -1.5], [0, 14.1, 0], [-1.5, 0, 25.1]], "electronic_permittivity_tensor": [[5.3, 0, 0.01], [0, 4.99, 0], [0.01, 0, 6.1]], "born_charges_e": [{"site": "Zn", "mean": 2.9, "tensor": [[3.48, 0, 0.07], [0, 2.54, 0], [-0.04, 0, 2.69]]}, {"site": "Mo", "mean": 6.08, "tensor": [[5.06, 0, 0.02], [0, 5.55, 0], [0.14, 0, 7.64]]}, {"site": "O1", "mean": -2.16, "tensor": [[-2.41, -1.19, -0.87], [-1.36, -2.21, -0.78], [-1.05, -0.59, -1.86]]}, {"site": "O2", "mean": -2.33, "tensor": [[-1.86, -0.25, 0.83], [-0.16, -1.83, -0.77], [1.0, -0.98, -3.31]]}], "infrared_active_frequencies_cm-1": [130, 158, 186, 245, 266, 294, 307, 352, 415, 441, 501, 556, 643, 756, 828], "permittivity_that_each_adds": [3.3, 1.47, 2.26, 2.43, 0.84, 0.04, 0.17, 0.44, 0.08, 0.13, 0.29, 1.6, 0.52, 0.65, 0.08], "other_optical_frequencies_cm-1": [91, 128, 149, 178, 197, 217, 266, 312, 314, 339, 367, 398, 494, 522, 652, 702, 778, 878], "highest_polar_longitudinal_frequency_cm-1": 899}, "measured": ["Measured: highest zone-centre phonon 878 cm⁻¹ (powder, FT-Raman).", "Measured on ZnMoO4 (P-1): static permittivity 8.67 (ceramic, microwave frequency)."], "structure": {"cell": {"a": 4.677, "b": 5.742, "c": 4.869, "beta": 90.13}, "sites": [["Zn", "2e", 0, 0.1873, 0.25], ["Mo", "2f", 0.5, 0.6898, 0.25], ["O", "4g", 0.2444, 0.1232, 0.5942], ["O", "4g", 0.2825, 0.3946, 0.0598]], "relaxed_in": "r²SCAN", "starting_structure": "a calculated one from the Materials Project"}, "ground_state": {"method": "r²SCAN", "program": "dft", "energy_above_hull_meV_per_atom": 0, "magnetic_order": "none"}, "notes_on_the_results": {"notes": ["Of the 14.3 that the ions add to the mean permittivity, 3.30 comes from the vibration at 130 cm⁻¹ (kinetic energy 48% O, 42% Zn and 10% Mo), 2.43 from that at 245 cm⁻¹ (64% O and 30% Mo) and 2.26 from that at 186 cm⁻¹ (61% Zn and 32% O). The polar vibrations' mean frequency, weighted by what each adds and taken over inverse squares, is 192 cm⁻¹.", "The lowest optical vibration's kinetic energy is 58% Mo, 30% Zn and 12% O, and the highest one's 93% O.", "The structure's symmetry forbids piezoelectricity."]}, "run_times": {"this_property": ["r²SCAN DFPT Γ-point phonons, permittivity and Born charges with their ground state (12 atoms, 108 k-points): 2.0 min on 16 vCPUs (AMD EPYC)."]}}